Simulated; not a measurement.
{"formula": "Sc5Si3", "space_group": "P6_3/mcm", "property": "relaxed structure and ground state", "method": {"name": "revPBE+D3", "program": "dft", "in_general": "The crystal is relaxed with density functional theory in a plane-wave PAW code, using revPBE+D3, with spin. That is revPBE, a GGA functional, with the D3(BJ) correction for dispersion forces. DFT starts from a learned potential's guess (PET-MAD or PET-OMat) where that lies near the starting structure, and from the starting structure too where the guess goes far. A few collinear magnetic orders are tried wherever a moment survives, and the relaxation keeps the starting symmetry unless such an order lowers it. All this is at 0 K, for perfectly ordered crystals, without zero-point energy, spin–orbit coupling or a Hubbard U."}, "values": {"volume_Å3_per_atom": 18.55, "density_g_per_cm3": 3.46, "formation_energy_eV_per_atom": -0.873, "band_gap_eV": 0.0, "magnetic_order": "none"}, "structure": {"cell": {"a": 7.769, "c": 5.677}, "sites": [["Sc", "4d", "1/3", "2/3", 0], ["Sc", "6g", 0.2399, 0, 0.25], ["Si", "6g", 0.6038, 0, 0.25]], "relaxed_in": "revPBE+D3", "starting_structure": "a calculated one from the Materials Project", "before_relaxation": {"space_group": "P6_3/mcm", "cell": {"a": 7.895, "c": 5.845}, "sites": [["Sc", "4d", "1/3", "2/3", 0], ["Sc", "6g", 0.2415, 0, 0.25], ["Si", "6g", 0.6053, 0, 0.25]]}}, "notes_on_the_results": {"notes": ["Relaxed Sc₅Si₃: space group P6_3/mcm, 16 atoms in the primitive cell, 18.55 Å³ per atom, 3.46 g/cm³", "Neighbours: Sc1 has 6 Si at 2.77 Å and 8 Sc (2 at 2.84 and 6 at 3.34 Å). Sc2 has 5 Si (2 at 2.69, 1 at 2.83 and 2 at 3.09 Å) and 10 Sc (2 at 3.23, 4 at 3.34 and 4 at 3.40 Å). Si has 9 Sc at 2.69 to 3.09 Å. The shortest Si–Si distance is 3.26 Å.", "Formation energy: −0.873 eV per atom, from hcp Sc (space group P6_3/mmc) and Si (space group Fd-3m).", "Magnetism: no moments. No lower state came from starting with parallel or opposed spins.", "Band gap (revPBE+D3): none, so it is a metal. The density of states at the Fermi level, averaged over about 0.1 eV, is 0.61 per eV per atom."]}, "run_times": {"this_calculation": ["revPBE+D3 single point, 10 runs (16 atoms): from 7 s (36 k-points, spin-polarised) to 34 s (150 k-points, spin-polarised, light settings) on 4 vCPUs, summing to 3.0 min.", "revPBE+D3 single point, 2 runs (16 atoms, 150 k-points, spin-polarised, light settings): 35 to 36 s each on 16 vCPUs (Intel Xeon).", "revPBE+D3 relaxation (16 atoms, 175 k-points, 6 steps): 12 s on 16 vCPUs (Intel Xeon).", "revPBE+D3 single point with band energies (16 atoms, 175 k-points, bands at 96 k-points): 15 s on 16 vCPUs (Intel Xeon).", "s-dftd3, D3 dispersion energies at several volumes (16 atoms): 1 s on 4 vCPUs (AMD EPYC).", "Together these used 38 vCPU-minutes."]}}